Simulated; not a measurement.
{"formula": "Ni2GaAs", "space_group": "P2_1/c", "property": "relaxed structure and formation energy", "method": {"name": "r²SCAN", "program": "dft", "known_error": "On compounds other than oxides and halides in our tests, it missed measured formation enthalpies by 0.06 eV per atom and volumes by 1.6% on average. Its competing phases and elements may have used any of our builds. Put on one zero, their energies agreed within 0.13 meV per atom in nine of ten, but about one magnetic run in fifty ended in another state."}, "notes": ["A learned potential took the relaxation's first steps, and DFT finished it. No distortion of lower symmetry was looked for, except any that an order of spins or orbitals brings, so the crystal may be unstable against one.", "The hull is built from a list of measured and predicted phases of these elements, in the same method. Most of those were relaxed by a learned potential and then loosely by DFT, which in a few left the potential's cell as it was.", "In our tests the cohesive energies of 22 transition metals missed by 0.4 eV per atom on average, and a compound carries its elements' errors in proportion.", "The states at the Fermi level are averaged over about 0.1 eV.", "A label such as Ni1 counts that element's sites, in the structure's order.", "Our list of phases has no other structure of this formula, so none was compared."], "values": {"formation_energy_eV_per_atom": -0.333, "energy_above_hull_meV_per_atom": 26, "cohesive_energy_eV_per_atom": 4.09, "band_gap_eV": 0.0, "states_at_fermi_level_per_eV_per_atom": 0.31, "unenhanced_sommerfeld_coefficient_mJ_per_K2_per_mol_of_atoms": 0.74, "density_g_per_cm3": 8.11, "volume_Å3_per_atom": 13.41, "magnetic_order": "none", "dimensions_of_bonding": 3, "is_polar": false, "nearest_neighbours_Å": {"Ni–As": 2.3, "Ni–Ga": 2.36}, "neighbours": {"Ni1": "4 As (1 at 2.30, 2 at 2.40 and 1 at 2.44 Å), 2 Ga at 2.46 and 2.54 Å and 4 Ni (3 at 2.73 and 1 at 2.84 Å)", "Ni2": "2 As at 2.33 and 2.37 Å, 4 Ga at 2.36 to 2.60 Å and 4 Ni (2 at 2.75, 1 at 2.84 and 1 at 2.90 Å)", "Ga": "6 Ni at 2.36 to 2.60 Å, 1 As at 2.86 Å and 1 Ga at 2.94 Å [1 more As at 3.26 Å]", "As": "6 Ni at 2.30 to 2.44 Å and 1 Ga at 2.86 Å"}, "lowest_mixture_of_other_formulas": [{"formula": "Ni11As8", "space_group": "P4_12_12", "share_of_atoms": 0.5, "formation_energy_eV_per_atom": -0.309, "structure_is_from": "the Materials Project"}, {"formula": "NiGa", "space_group": "P6/mmm", "share_of_atoms": 0.421, "formation_energy_eV_per_atom": -0.402, "structure_is_by_analogy": true}, {"formula": "GaAs", "space_group": "F-43m", "share_of_atoms": 0.079, "formation_energy_eV_per_atom": -0.454, "structure_is_from": "the Materials Project"}], "energy_above_that_mixture_meV_per_atom": 26}, "structure": {"cell": {"a": 7.017, "b": 5.748, "c": 5.32, "beta": 90.3}, "sites": [["Ni", "4e", 0.1088, 0.1966, 0.4934], ["Ni", "4e", 0.3624, 0.6883, 0.0048], ["Ga", "4e", 0.3801, 0.1052, 0.1947], ["As", "4e", 0.1354, 0.5759, 0.3091]], "relaxed_in": "r²SCAN", "before_relaxation": {"source": "a calculated one from the Alexandria database", "space_group": "P2_1/c", "cell": {"a": 7.121, "b": 5.806, "c": 5.356, "beta": 90.22}, "sites": [["Ni", "4e", 0.1085, 0.1944, 0.4922], ["Ni", "4e", 0.3621, 0.6871, 0.006], ["Ga", "4e", 0.3797, 0.1075, 0.1935], ["As", "4e", 0.1344, 0.5772, 0.3111]]}}, "notes_on_the_results": {"notes": ["Through its 4 As, Ni1 shares edges with 5 Ni, and corners with 10 Ni (Ni–As–Ni 75 to 141°). Through its 2 As, Ni2 shares an edge with 1 Ni, and corners with 8 Ni (Ni–As–Ni 72 to 141°). That count leaves out Ga.", "The formation energy is relative to ferromagnetic fcc Ni, α-Ga and black As (not its usual form).", "The NiGa in the mixture lies 41 meV per atom below a measured form, which is in space group Pm-3m (COD 1523760).", "The relaxed crystal is itself among the listed phases, one from Alexandria.", "No lower state came from starting with parallel spins."]}, "run_times": {"relaxation_and_ground_state": ["The learned potential PET-OMat, first guess at the structure, which DFT may not use (16 atoms): 10 s on 4 vCPUs (AMD EPYC).", "r²SCAN single point, 3 runs (16 atoms): from 17 s (144 k-points, light settings) to 39 s (48 k-points, spin-polarised) on 4 vCPUs (Intel Xeon), summing to 85 s.", "r²SCAN single point, 2 runs (16 atoms): 9 s (144 k-points, spin-polarised, light settings) and 12 s (420 k-points) on 16 vCPUs (AMD EPYC).", "r²SCAN relaxation (16 atoms, 200 k-points, 6 steps): 4 s on one H100 GPU.", "r²SCAN relaxation (16 atoms, 420 k-points, 5 steps): 2.5 min on 4 vCPUs (Intel Xeon Platinum 8375C).", "r²SCAN single point with band energies (16 atoms, 200 k-points, bands at 321 k-points): 58 s on 4 vCPUs (Intel Xeon 6975P-C).", "Together these used 26 vCPU-minutes and 4 s of an H100."]}}